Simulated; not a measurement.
{"formula": "BaMgSiO4", "space_group": "P6_3", "property": "spin–orbit splittings at the band edges", "method": {"name": "r²SCAN with spin–orbit coupling", "program": "dft", "known_error": "In our tests on 11 semiconductors with no atom heavier than tellurium, r²SCAN's split-off energies were typically 5% under the measured ones (in Carrier and Wei, arXiv:cond-mat/0403409), while its gaps are usually too narrow, and its spin splittings have had only one test against measurement (Sakano et al., arXiv:1205.3005)."}, "notes": ["The bands, and so the gap, were made self-consistent with spin–orbit coupling, with no atom moved.", "Coordinates of k are in the reciprocal axes of the conventional cell.", "The remaining notes are on the crystal's structure and ground state.", "The gap in r²SCAN is typically 20 to 30% too narrow, by our tests."], "structure": {"cell": {"a": 9.128, "c": 8.757}, "sites": [["Ba", "2a", 0, 0, 0], ["Ba", "2b", "1/3", "2/3", 0.0172], ["Ba", "2b", "1/3", "2/3", 0.5247], ["Mg", "6c", 0.0124, 0.3317, 0.2132], ["Si", "6c", 0.0116, 0.3398, 0.8179], ["O", "6c", 0.0619, 0.3498, 0.9982], ["O", "6c", 0.0908, 0.236, 0.7326], ["O", "6c", 0.0939, 0.5343, 0.7568], ["O", "6c", 0.194, 0.7632, 0.3005]], "relaxed_in": "r²SCAN", "starting_structure": "a calculated one from the Materials Project"}, "values": {"r²SCAN_gap_without_the_coupling_eV": 4.85, "r²SCAN_gap_with_the_coupling_eV": 4.85, "valence_top_at": "near k = (0.33, 0, 0)", "conduction_bottom_at": "Γ", "valence_spin_splitting_meV": 5, "valence_spin_splitting_coefficient_α_eV_Å": "under 0.05", "conduction_spin_splitting_meV": 0, "conduction_spin_splitting_coefficient_α_eV_Å": "under 0.05"}, "ground_state": {"method": "r²SCAN", "program": "dft", "energy_above_hull_meV_per_atom": 22, "magnetic_order": "none"}, "notes_on_the_results": {"notes": ["Without the coupling, neither edge is a threefold level that lies clear of the other bands, so no split-off energy is given.", "Spins at the valence edge: the band's two branches lie 4.6 meV apart. The edge lies 0.133 Å⁻¹ from M, where time reversal makes them meet, and under 1 meV higher than the band there. Near M they have no splitting that is linear in k, or one with a coefficient under 0.05 eV Å.", "Spins at the conduction edge: the band's two branches lie within 1 meV of each other. Near Γ they have no splitting that is linear in k, or one with a coefficient under 0.05 eV Å."]}, "run_times": {"this_property": ["r²SCAN+SOC single point with band energies (42 atoms, 3×3×3 k-mesh, with a search for the band edges over many further k-points): 2.5 min on 16 vCPUs (AMD EPYC)."]}}